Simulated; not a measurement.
{"formula": "Zr2Co2In", "space_group": "P4/mbm", "property": "Bader charges", "method": {"name": "r²SCAN, with Bader's analysis of the density", "program": "our DFT code", "known_error": "In our tests on over 100 crystals, our DFT code's and VASP's mean charges of an element differed by 0.01 e in the median, and by about 0.3 e at most, in perchlorates, where our DFT code's match a calculation with all the electrons."}, "notes": ["A Bader charge is not an oxidation state: in a salt it's usually smaller, and in an alloy it also counts how the atoms share the space.", "Our own script averages the atoms' charges, and gives any maximum of the density on a bond between two like atoms of a non-metal or metalloid to those atoms.", "Electrons between the atoms, as in an electride, count as an atom's unless the density has a maximum there.", "The remaining notes are on the crystal's structure and ground state.", "r²SCAN puts the magnetic metals Cr, Fe and Co too low in energy beside many of their compounds, so one that has been made can seem unstable, most of all where that element is among its competing phases.", "r²SCAN can give a metal moments that are too large, or that the real one lacks, and can choose the wrong order."], "structure": {"cell": {"a": 7.229, "c": 3.337}, "sites": [["Zr", "4g", 0.1738, 0.6738, 0], ["Co", "4h", 0.3827, 0.8827, 0.5], ["In", "2b", 0, 0, 0.5]], "relaxed_in": "r²SCAN", "starting_structure": "a calculated one from the Materials Project"}, "values": {"mean_charges_e": {"Zr": 1.41, "Co": -1.12, "In": -0.57}, "mean_basin_volumes_Å3": {"Zr": 14.7, "Co": 17.4, "In": 23.0}}, "ground_state": {"method": "r²SCAN", "program": "our DFT code", "energy_above_hull_meV_per_atom": 1, "magnetic_order": "antiferromagnetic"}, "run_times": {"this_property": ["Our DFT code, r²SCAN single point with Bader charges (10 atoms, 500 k-points, spin-polarised): 39 s on 16 vCPUs (AMD EPYC)."]}}